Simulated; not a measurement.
{"formula": "Y3CuN", "space_group": "Cmcm", "property": "orbital make-up of the electronic states", "method": {"name": "r²SCAN, with Löwdin's projections of the states", "program": "our DFT code", "known_error": "In our tests on 61 crystals, our DFT code and VASP agreed within 0.05 eV on a centre and 1 point on a share nine times in ten, but another choice of orbitals often changes a share by 10 to 60% of itself, and typically moves a centre by 0.1 eV, or by 0.3 for an early metal's d and 0.7 for a metal's p."}, "notes": ["Our DFT code projects the states on free atoms' orbitals, made orthogonal by Löwdin's method, and our own script averages over energy, so counts and shares are approximate.", "A shell's centre is the mean energy of the middle 80% of its filled states, over all its element's atoms, and its marks are the means around their 10% and 90% points. Its count includes its share of the bonds, so a formally empty shell has one too.", "What a shell has below the lowest energy that is counted, as in the 2s bands of N, O and F, is left out, so its count can be short.", "Energies are from the Fermi level, and states are counted down to −12 eV. A shell may have gaps between its marks, so its centre is a mean and needn't be a level. Weight in a distant band can pull a mark far out, and the centre too.", "Densities of states are of both spins, and are converged to about 5%, except beside narrow peaks and in dips. Those at the Fermi level are averaged over about 0.1 eV, so beside a steep edge they take in its tail.", "The rest of the states lies in shells that aren't named, such as most elements' outer s, or in no orbital, as between the atoms. Most metals' empty p shells aren't projected on, so their neighbours' counts and shares take in part of that weight.", "The d shell of Y is wide enough to take in part of the neighbours' states, so its weight in the filled states and at the Fermi level can be too high.", "The remaining notes are on the crystal's structure and ground state.", "r²SCAN can give a metal moments that are too large, or that the real one lacks, and can choose the wrong order."], "caution": "The crystal's structure or ground state is in some doubt; see the notes after the results.", "values": {"filled_shells": {"Y 4d": {"electrons_per_atom": 1.9, "centre_eV": -1.8, "lower_mark_eV": -4.0, "upper_mark_eV": -0.2}, "Cu 3d": {"electrons_per_atom": 9.7, "centre_eV": -3.05, "lower_mark_eV": -3.3, "upper_mark_eV": -2.8}, "N 2p": {"electrons_per_atom": 4.2, "centre_eV": -3.35, "lower_mark_eV": -4.2, "upper_mark_eV": -2.2}}, "states_at_the_fermi_level_per_eV_per_atom": 0.48, "mean_states_per_eV_per_atom_in_ranges_from_the_fermi_level": {"−1.5 to 0 eV": 0.61, "−0.3 to 0 eV": 0.65, "0 to 0.3 eV": 0.45, "0 to 1.5 eV": 0.66}, "shares_at_the_fermi_level_percent": {"Y 4d": 74, "Cu 3d": 3, "N 2p": 2, "the rest": 21}, "states_at_the_fermi_level_per_eV_per_atom_of_its_element": {"Y 4d": 0.6, "Cu 3d": 0.071, "N 2p": 0.051}}, "structure": {"cell": {"a": 3.539, "b": 12.397, "c": 9.483}, "sites": [["Y", "4c", 0, 0.0652, 0.25], ["Y", "8f", 0, 0.3748, 0.0617], ["Cu", "4c", 0, 0.7498, 0.25], ["N", "4a", 0, 0, 0]], "relaxed_in": "r²SCAN", "starting_structure": "a calculated one from the Alexandria database"}, "ground_state": {"method": "r²SCAN", "program": "our DFT code", "energy_above_hull_meV_per_atom": 64, "magnetic_order": "ferromagnetic", "kind_of_order_is_decided_in_this_method": false}, "notes_on_the_results": {"notes": ["Within 1.5 eV of the Fermi level the density of states, per eV and atom and averaged over about 0.1 eV, is highest (0.98) at −0.40 eV. It stays above half of that from −0.93 to −0.03 eV. Within 1.5 eV of the Fermi level it is lowest (0.21) at the lower end of that range.", "The remaining notes are on the crystal's structure and ground state.", "The magnetic order is undecided, since a rougher run with opposed spins, which are slight within the atomic spheres, ended near or below parallel spins and wasn't followed up."]}, "run_times": {"this_property": ["Our DFT code, r²SCAN single point with density of states, 2 runs (10 atoms, 2,527-point k-mesh for the density of states, spin-polarised): 89 s (400 k-points) and 2.6 min (1,536 k-points) on 16 vCPUs (AMD EPYC)."]}}